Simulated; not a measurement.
{"formula": "KPb2YBr8", "space_group": "P2/m", "property": "electric field gradients and quadrupole couplings", "method": {"name": "r²SCAN+rVV10", "program": "dft", "known_error": "In our tests on 74 crystals, 83 quadrupole couplings of various elements lay typically 10% from the measured ones, and within 25% four times in five, though small ones can be far off."}, "notes": ["The gradients are for atoms at rest. Vzz is the tensor's principal value of largest size. A coupling is the size of eQVzz/h, for the isotope's tabulated quadrupole moment Q (Stone, IAEA, INDC(NDS)-0833, 2021). A site's number counts its element's sites in the structure's order.", "Spin–orbit coupling is left out, which can move the gradients at and beside Pb. In our tests it moved some heavy elements' by next to nothing, and Bi's in Bi₂Se₃ by over half.", "We haven't compared a gradient at Pb with measurement, so the known error doesn't cover it.", "The remaining notes are on the crystal's structure and ground state.", "The gap of a halide in r²SCAN+rVV10 is typically 25 to 35% too narrow, by our tests.", "With spin–orbit coupling a gap in r²SCAN+rVV10 is usually too narrow, so it needn't be nearer the real one than the gap without."], "values": {"sites": {"K": {"Vzz_1e21_V_per_m2": 0.73, "asymmetry": 0.51, "isotope": "39K", "quadrupole_coupling_size_MHz": 1.07, "highest_NQR_line_MHz": 0.558}, "Pb": {"Vzz_1e21_V_per_m2": -7.96, "asymmetry": 0.48}, "Y": {"Vzz_1e21_V_per_m2": 1.66, "asymmetry": 0.33}, "Br1": {"Vzz_1e21_V_per_m2": -14.8, "asymmetry": 0.72, "Vzz_axis": "at 88° to its shortest bond (to Pb)", "isotope": "79Br", "quadrupole_coupling_size_MHz": 110, "highest_NQR_line_MHz": 59.8}, "Br2": {"Vzz_1e21_V_per_m2": -15.1, "asymmetry": 0.69, "Vzz_axis": "at 79° to its shortest bond (to Y)", "isotope": "79Br", "quadrupole_coupling_size_MHz": 113, "highest_NQR_line_MHz": 60.7}, "Br3": {"Vzz_1e21_V_per_m2": 15.3, "asymmetry": 0.49, "Vzz_axis": "at 27° to its shortest bond (to Y)", "isotope": "79Br", "quadrupole_coupling_size_MHz": 114, "highest_NQR_line_MHz": 59.2}}}, "structure": {"cell": {"a": 6.714, "b": 9.012, "c": 7.093, "beta": 90.69}, "sites": [["K", "1a", 0, 0, 0], ["Pb", "2l", 0.5, 0.2494, 0.5], ["Y", "1b", 0, 0.5, 0], ["Br", "2m", 0.2559, 0, 0.6295], ["Br", "2n", 0.2265, 0.5, 0.6674], ["Br", "4o", 0.2498, 0.2791, 0.1439]], "relaxed_in": "r²SCAN+rVV10", "starting_structure": "a calculated one from the Alexandria database"}, "ground_state": {"method": "r²SCAN+rVV10", "program": "dft", "energy_above_hull_meV_per_atom": 54, "magnetic_order": "none"}, "notes_on_the_results": {"notes": ["By Löwdin's projections, Br1's p orbital along the axis of Vzz holds 1.93 electrons, and the two across it 1.76 each on average; Br2's p orbital along the axis of Vzz holds 1.90 electrons, and the two across it 1.76 each on average; Br3's p orbital along the axis of Vzz holds 1.72 electrons, and the two across it 1.88 each on average. These counts move charge from anions to cations, so they compare only between sites with like neighbours, and to about 0.03 electron. In our tests an imbalance of under 0.2 electron followed the gradient poorly."]}, "run_times": {"this_property": ["r²SCAN+rVV10 single point with electric field gradients (12 atoms, 96 k-points): 20 s on 16 vCPUs (Intel Xeon).", "r²SCAN+rVV10 single point (12 atoms, 96 k-points): 13 s on 16 vCPUs (AMD EPYC).", "Together these used 8.8 vCPU-minutes."]}}